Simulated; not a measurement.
{"formula": "Na2ZnS2", "space_group": "Ibam", "property": "orbital make-up of the electronic states", "method": {"name": "r²SCAN, with Löwdin's projections of the states", "program": "our DFT code", "known_error": "In our tests on 61 crystals, our DFT code and VASP agreed within 0.05 eV on a centre and 1 point on a share nine times in ten, but another choice of orbitals often changes a share by 10 to 60% of itself, and typically moves a centre by 0.1 eV, or by 0.3 for an early metal's d and 0.7 for a metal's p."}, "notes": ["Our DFT code projects the states on free atoms' orbitals, made orthogonal by Löwdin's method, and our own script averages over energy, so counts and shares are approximate.", "A shell's centre is the mean energy of the middle 80% of its filled states, over all its element's atoms, and its marks are the means around their 10% and 90% points. Its count includes its share of the bonds, so a formally empty shell has one too.", "In our tests against measurement (in arXiv:1505.05245 and arXiv:2007.11150), r²SCAN put the d states of Zn and Cd 1.6 to 3.2 eV too high.", "Energies are from the valence-band top, and states are counted down to −17 eV. A shell may have gaps between its marks, so its centre is a mean and needn't be a level. Weight in a distant band can pull a mark far out, and the centre too.", "The shares of the highest filled and the lowest empty state are means over any states that are degenerate with them. Those within 0.3 eV can differ, since a flatter band nearby can outweigh that state.", "The remaining notes are on the crystal's structure and ground state.", "The gap in r²SCAN is typically 20 to 30% too narrow, by our tests."], "caution": "Some of these results are doubtful; see the notes after them.", "values": {"filled_shells": {"Zn 3d": {"electrons_per_atom": 10.0, "centre_eV": -5.92, "lower_mark_eV": -6.1, "upper_mark_eV": -5.3}, "S 3p": {"electrons_per_atom": 5.3, "centre_eV": -1.53, "lower_mark_eV": -4.0, "upper_mark_eV": -0.3}}, "shares_within_0.3_eV_of_the_valence_band_top_percent": {"S 3p": 94, "Zn 3d": 4, "the rest": 2}, "shares_within_0.3_eV_of_the_conduction_band_bottom_percent": {"S 3p": 7, "the rest": 92}, "shares_of_the_highest_filled_state_percent": {"S 3p": 93, "Zn 3d": 6, "the rest": 1}, "shares_of_the_lowest_empty_state_percent": {"S 3p": 3, "the rest": 97}}, "structure": {"cell": {"a": 6.377, "b": 11.155, "c": 5.863}, "sites": [["Na", "8j", 0.1532, 0.3578, 0], ["Zn", "4a", 0, 0, 0.25], ["S", "8j", 0.2136, 0.1116, 0]], "relaxed_in": "r²SCAN", "starting_structure": "a calculated one from the Materials Project"}, "ground_state": {"method": "r²SCAN", "program": "our DFT code", "energy_above_hull_meV_per_atom": 10, "magnetic_order": "none"}, "notes_on_the_results": {"notes": ["The rest of the states lies in shells that aren't named, such as most elements' outer s, or in no orbital, as between the atoms. At the conduction-band bottom it is so large that the named shells are a poor description. Most metals' empty p shells aren't projected on, so their neighbours' counts and shares take in part of that weight."]}, "run_times": {"this_property": ["Our DFT code, r²SCAN single point with density of states (10 atoms, 5×5×5 k-mesh, 11×11×11 k-mesh for the density of states): 12 s on 16 vCPUs (AMD EPYC)."]}}